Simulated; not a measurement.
{"material": "amorphous In₇₆Si₁₃Sn₆W₅ oxide", "nominal_atomic_percent": {"In": 28.46, "O": 62.55, "Si": 4.87, "Sn": 2.25, "W": 1.87}, "how_its_cells_were_made": "The learned potential PET-MAD-S 1.6 cooled 6 melts of about 100 atoms (starting temperature 3100 to 3700 K) at 68 to 81 K/ps, with its pressure corrected to DFT's, to 45% of their starting temperature, and then to 300 K in a few ps. VASP, in r²SCAN+rVV10 without spin, then relaxed each glass's atoms and volume at 0 K. Springs kept the hot anions from pairing. So fast a quench leaves more disorder than a real glass has, and the composition may really crystallise or unmix.", "cells": 6, "density": {"method": "The volume that VASP's r²SCAN+rVV10 gave after the learned potential's quench.", "known_error": "It was 4% from the measured density (root mean square) in 45 oxide glasses and dense films.", "g_per_cm3": 6.32}, "thermal_conductivity": {"method": "Calculated by the harmonic theory of Allen and Feldman, in r²SCAN+rVV10 without spin, by our plane-wave PAW DFT code. That relaxed each cell's atoms again at its volume, to 0.003 eV/Å, and found its force constants by perturbation theory, at 500 eV and Γ. They were interpolated to 4×4×4 wavevectors, with the long-ranged forces of the Born charges. A mode's diffusivity sums its couplings to the others by the heat flux, and we gave that sum's delta function a Gaussian's standard deviation of 1 to 1.1 meV, which is four spacings of the lower half of the modes. The modes have Bose–Einstein statistics, and the structure is frozen at every temperature. Anharmonicity, the long free paths of sound waves, any electrons' heat and a film's interfaces are left out.", "known_error": "It usually reads low, and it failed its check on films. For about 55 bulk oxide glasses at room temperature, it gave a median 0.8 of the measured value, and 0.65 to 1.1 for eight in ten. About a quarter of those were measured as diffusivities, which we multiplied by our own heat capacities. For 19 oxide and nitride films the median was 0.8 too, but that range was 0.5 to 1.6, and it predicted the changes between one laboratory's films no better than assuming none. In–Zn and In–Ga–Zn oxides read 0.45 to 0.75, and no oxide of Hf or Zr could be checked. Other temperatures are nearly unchecked, and the cold values can be much lower still, as Si₃N₄'s was at 100 K.", "numerical_tests": "In tests on three to fourteen oxide cells each, other k-points, a higher cutoff or HSE06 moved the value at 300 K by under 2%. Twice the atoms moved Al₂O₃'s by 2%, and SiO₂'s by −1 ± 8%. VASP's force constants, with our own sum, agreed within 3% in two cells.", "cautions": ["Some of these results are doubtful; see the notes after them."], "at_300_k_w_per_m_k": 0.694, "its_standard_error_over_the_cells": 0.01, "by_cell_at_300_k_w_per_m_k": {"1": 0.664, "2": 0.694, "3": 0.67, "4": 0.702, "5": 0.699, "6": 0.734}, "thermal_diffusivity_at_300_k_mm2_per_s": 0.292, "by_temperature_w_per_m_k": {"100 K": 0.406, "150 K": 0.523, "200 K": 0.602, "250 K": 0.656, "300 K": 0.694, "400 K": 0.74, "500 K": 0.765, "600 K": 0.78}, "notes_on_the_results": {"cautions": ["In cell 6, some interpolated modes away from Γ are imaginary, and are left out."]}}, "minimum_thermal_conductivity": {"method": "Cahill and Pohl's formula, for comparison, with the speeds of sound from Voigt's averages of VASP's r²SCAN+rVV10 elastic constants. For those a learned potential proposed how the ions follow a strain.", "known_error": "For about 75 oxides and nitrides, the value at 300 K was a median 1.0 times the measured one, and 0.7 to 1.6 for eight in ten. Such cells' Young's moduli average about a fifth under the measured ones, so the speeds are probably a tenth low.", "longitudinal_and_transverse_speeds_km_per_s": [4.87, 2.45], "at_300_k_w_per_m_k": 0.88, "at_high_temperature_w_per_m_k": 0.97}, "thermodynamics": {"method": "Our harmonic sums over the same r²SCAN+rVV10 modes of our DFT code, at constant volume.", "known_error": "They weren't checked against measurements. They leave out anharmonicity, expansion, the glass transition and the configurational entropy.", "heat_capacity_j_per_g_k": {"100 K": 0.169, "150 K": 0.243, "200 K": 0.301, "250 K": 0.344, "300 K": 0.376, "400 K": 0.418, "500 K": 0.442, "600 K": 0.457}, "vibrational_entropy_at_300_k_j_per_k_and_mole_of_atoms": 21.1, "zero_point_energy_mev_per_atom": 68.0}, "vibrations": {"method": "Our sums over the same harmonic r²SCAN+rVV10 modes and Allen–Feldman diffusivities of our DFT code, with the cells pooled. A participation ratio is 1 where all atoms share a mode's energy equally.", "known_error": "They weren't checked against measurements. In four cells of various glasses, VASP's wavenumbers agreed within about 5 cm⁻¹ (root mean square). So small a cell describes the lowest band poorly, and overstates a localised mode's participation ratio.", "columns": ["per cent of the modes", "their mean diffusivity in mm²/s", "per cent of the conductivity at 300 K", "their mean participation ratio at Γ", "per cent of the infrared intensity at Γ, by the Born charges of every cell"], "by_wavenumber_per_cm": {"0 to 100": [11.4, 0.517, 26.4, 0.25, 1.4], "100 to 200": [20.6, 0.375, 33.6, 0.34, 7.0], "200 to 300": [15.5, 0.232, 14.6, 0.36, 11.2], "300 to 400": [11.7, 0.191, 8.0, 0.26, 15.6], "400 to 500": [12.4, 0.219, 8.5, 0.26, 20.9], "500 to 600": [11.6, 0.196, 6.0, 0.23, 13.6], "600 to 700": [7.1, 0.13, 2.0, 0.12, 7.0], "700 to 800": [2.7, 0.076, 0.4, 0.06, 5.7], "800 to 900": [3.4, 0.076, 0.3, 0.06, 8.3], "900 to 1000": [2.7, 0.065, 0.2, 0.06, 6.9], "1000 to 1100": [0.8, 0.049, 0.0, 0.03, 2.5]}}, "dielectric_response": {"method": "Perturbation theory in r²SCAN+rVV10 by our DFT code, on a shifted 2×2×2 mesh, with the ions' part from the harmonic modes at Γ. One soft mode can dominate that part in a cell, so these are medians over every cell.", "known_error": "These weren't themselves checked against measurements. In 356 oxide cells both constants were a median 2% above those of a method in VASP, whose static constant erred by about 25% against measured oxides. That one was 1.6 to 1.8 times too high for five of nine films with much La or Zr, and only 0.4 to 0.6 of the four highest measured constants, those of Nb₂O₅, SrTa₂O₆, LaLuO₃ and a bismuth borate.", "electronic_dielectric_constant": 4.12, "static_dielectric_constant": 14.5, "mean_born_charges_e": {"In": 3.28, "O": -2.08, "Si": 3.33, "Sn": 3.88, "W": 6.09}}, "run_times": ["r²SCAN+rVV10 relaxation, perturbation theory with a field and Allen–Feldman sums in our DFT code, 6 runs (98 to 104 atoms): 602 to 754 s each on 16 vCPUs (AMD EPYC)."]}